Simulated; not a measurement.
{"formula": "CaCu2Si2", "space_group": "P4/nmm", "property": "plasma frequency and Fermi velocity", "method": {"name": "r²SCAN", "program": "The DFT code and BoltzTraP2 26.3.1", "known_error": "In our tests on 28 metals, its plasma frequencies missed the measured ones by 13% in the median and were mostly too high, most of all in the magnets Fe and FeSn, at 1.7 and 2.6 times the measured."}, "notes": ["BoltzTraP2 interpolated the bands from 780 irreducible k-points. The sums over the Fermi surface are at 300 K, without spin–orbit coupling. The plasma frequency is Drude's, unscreened. All electrons are taken to have one mean free path λ, which isn't calculated. Correlations that make electrons heavier are left out."], "structure": {"origin_choice": 2, "cell": {"a": 3.99, "c": 10.027}, "sites": [["Ca", "2c", 0.25, 0.25, 0.2467], ["Cu", "2a", 0.75, 0.25, 0], ["Cu", "2c", 0.25, 0.25, 0.633], ["Si", "2b", 0.75, 0.25, 0.5], ["Si", "2c", 0.25, 0.25, 0.8702]], "relaxed_in": "r²SCAN", "starting_structure": "a calculated one from the Alexandria database"}, "values": {"plasma_frequency_eV": 5.97, "rms_fermi_velocity_1e5_m_per_s": 8.14, "resistivity_times_mean_free_path_1e-16_ohm_m2": 11.5, "lowest_plasma_frequency_eV": 5.43, "highest_plasma_frequency_eV": 6.23, "resistivity_times_mean_free_path_along_best_axis_1e-16_ohm_m2": 10.4, "resistivity_times_mean_free_path_along_worst_axis_1e-16_ohm_m2": 14.8}, "ground_state": {"method": "r²SCAN", "program": "dft", "energy_above_hull_meV_per_atom": 61, "magnetic_order": "none"}, "notes_on_the_results": {"notes": ["The plasma frequency is 6.23 eV in the ab plane and 5.43 along c, with a root mean square of 5.97. On their own k-mesh, these sums have 0.33 states per eV and atom at the Fermi level.", "The resistivity times λ is 10.4 × 10⁻¹⁶ Ω m² in the ab plane and 14.8 along c, with a harmonic mean of 11.5.", "The remaining notes are on the crystal's structure and ground state.", "The crystal lies 61 meV per atom above another structure of this formula, a measured one (COD 7222657) in space group I4/mmm."]}, "run_times": {"this_property": ["r²SCAN single point with band energies (10 atoms, 294 k-points, bands at 56 k-points): 23 s on 4 vCPUs (Intel Xeon).", "r²SCAN single point with band energies, 6 runs (10 atoms, 294 k-points): from 4 s (bands at 140 k-points) to 33 s (bands at 780 k-points) on 16 vCPUs, summing to 86 s.", "BoltzTraP2, band interpolation and Boltzmann transport, 4 runs (10 atoms, 5 bands): from 7 s (56 irreducible k-points) to 11 s (780 irreducible k-points) on 4 vCPUs (AMD EPYC), summing to 34 s.", "Together these used 27 vCPU-minutes."]}}